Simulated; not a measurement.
{"fragment": "Ru(cyclo[C(CHCH3)CHCHCHCH])(dmpd)", "formula": "RuC14H19", "abbreviations": {"dmpd": "2,4-dimethylpentadienyl, C7H11"}, "face": "Ru(10-11)", "about": "Part of a network of reactions for the thermal atomic layer deposition of Ru on itself. The slab was cut from the crystal at rev-vdW-DF2's lattice (a = 2.711, c = 4.276 Å), and is 6.5 Å thick, with its lowest 50% of atoms held. In rev-vdW-DF2 its surface energy is 10% above that of the lowest face that was tried, (0001). In rev-vdW-DF2's tests of this slab with Cl, CO and an adatom, a finer k-mesh than the energies' moved an energy of adsorption by up to 0.02 eV (1.0%), a wider cell (where the site was the same) by 0.008 eV (0.4%), and more held layers by 0.09 eV (4.8%), where the percentages are of those energies' mean size.", "method": "Plane-wave PAW DFT. rev-vdW-DF2 made the structures and vibrations, from starts that learned potentials proposed, and r²SCAN+rVV10, optB88-vdW and RPBE are single points on those structures. optB88-vdW is close kin to rev-vdW-DF2, so their agreement shows little, and RPBE has no dispersion, so it binds large fragments too weakly. A star marks what is adsorbed. Each fragment is alone in its cell on a clean face, where a film that grows is crowded and rough. Energies are electronic, with no zero-point energy unless they say so. The slab is Ru96, with its lowest 48 atoms held, in a cell of 1.59 nm² by 25 Å, with a dipole correction. Its k-mesh is 2×2 shifted for structures and 2×2 shifted for energies, which are extrapolated from a Gaussian smearing of 0.2 eV. Each energy had a search for lower electronic states. rev-vdW-DF2's also tested for a magnet, and the other methods have spin only where it found one. Free molecules and solids were relaxed in rev-vdW-DF2 too, in cells and meshes of their own, and each method has one cutoff for them and the slab. Atoms count as bonded within 1.22 times the sum of their covalent radii plus 0.1 Å, and hollows of different stacking aren't told apart. Wavenumbers are with the slab held still, so by the reduced mass the stretch of a bond to one of its atoms is too low, by up to about half where that atom is much the lighter.", "search": "The learned potential PET-MAD relaxed 112 starts, which were made by docking it at random sites. It then tried 96 changes to the lowest. Another learned potential relaxed 144 more starts. DFT relaxed 6 of the proposed structures.", "known_errors": ["Against 9 binding energies of H, O and small molecules on Ru, Rh and Ir, derived from measurements, the mean absolute error was 0.33 eV (29% of the mean size) in rev-vdW-DF2, 0.49 (43%) in r²SCAN+rVV10, 0.33 (29%) in optB88-vdW and 0.29 (25%) in RPBE. In rev-vdW-DF2, all of them were too strong. RPBE's error is mostly that of NH₃ and two alkanes, which it binds too weakly or not at all. In rev-vdW-DF2, 7 differences between them of over 0.2 eV (0.61 on average) were 25% off, and 100% had the right sign. So rev-vdW-DF2 missed our pass mark (0.2 eV and 25%, with differences under 50% off and 85% right in sign). Trends between faces are barely tested. No measured case had a halogen, a precursor or a large ligand, or was on Mo or a compound.", "In all 26 whole reactions that were checked against tabulated enthalpies (of metal halides, carbonyls and RuO₄), all four methods put the way from the gaseous precursor to the film too far uphill, by a mean 1.6 to 1.9 eV a molecule (47% to 57% of the mean size). Their spread doesn't show this error, and how it's shared among the steps is unknown.", "A random 75 early fragments were searched again, about three times as hard and from another seed. In rev-vdW-DF2 that found a state over 0.1 eV lower (3% of a mean formation energy) in 6 of them, by at most 0.8 eV. The larger ones among them had had about 50 to 65 starts on PET-MAD, where later ones have 112."], "first_starts_that_became_something_else_on_PET-MAD": {"Ru(cyclo[C(CHCH3)CHCHCHCH])(CH3C(CH)CHC(CH2)CH3)* + H*": 6, "Ru(cyclo[C(CHCH3)CHCHCHCH])* + dmpd*": 3, "RuH(cyclo[C(CHCH3)CHCHCHCH])(CH3C(CH2)CC(CH2)CH3)*": 2, "Ru(cyclo[C(CHCH3)CHCCHCH])(dmpd)* + H*": 2, "others": 3}, "formation_energy_eV": {"reaction": "Ru(solid) + 14 CH4(g) → Ru(cyclo[C(CHCH3)CHCHCHCH])(dmpd)* + 18.5 H2(g)", "rev-vdW-DF2": 9.95, "r²SCAN+rVV10": 10.98, "optB88-vdW": 10.09, "RPBE": 15.59, "range": "5.64 eV, 48% of their mean size (1.03 eV without RPBE)", "signs": "agree"}, "in_rev-vdW-DF2": {"bonded": "Ru to 4 Ru; C to 1 Ru (×7); C to 2 Ru (×2)", "bonds_to_the_slab_Å": {"Ru1–Ru(s)": [2.49, 2.54, 2.64, 2.64], "C5–Ru(s)": [2.22], "C10–Ru(s)": [2.19], "C12–Ru(s)": [2.34], "C13–Ru(s)": [2.19], "C26–Ru(s)": [2.21], "C27–Ru(s)": [2.17], "C29–Ru(s)": [2.28, 2.43], "C31–Ru(s)": [2.19], "C33–Ru(s)": [2.3, 2.49]}, "own_bonds_Å": {"Ru1–C2": 2.09, "C2–C5": 1.49, "C5–C6": 1.51, "C5–C10": 1.44, "C10–C12": 1.47, "C12–C13": 1.42, "C12–C16": 1.52, "Ru1–C24": 2.16, "C20–C24": 1.54, "C24–C26": 1.5, "C26–C27": 1.49, "C27–C29": 1.48, "C29–C31": 1.48, "C26–C33": 1.47, "C31–C33": 1.47}, "bader_charge_e": -1.0, "bader_charges_e": {"Ru1": 0.26, "C2": -0.21, "C5": -0.07, "C6": -0.02, "C10": -0.12, "C12": -0.07, "C13": -0.15, "C16": 0.02, "C20": -0.0, "C24": -0.15, "C26": -0.12, "C27": -0.15, "C29": -0.19, "C31": -0.16, "C33": -0.16}, "work_function_eV": {"clean": 5.2, "with_it": 4.0}, "d_band_centre_of_the_bonded_atoms_when_clean_eV": -1.37, "largest_move_of_a_slab_atom_Å": 0.16, "wavenumbers_cm-1": "56 71 91 104 120 134 151 160 163 174 180 184 192 203 224 252 272 286 293 315 322 343 346 358 404 428 434 474 477 529 543 565 582 599 627 693 718 737 772 776 793 842 852 861 866 869 877 913 920 925 940 944 968 987 991 998 1004 1021 1034 1046 1104 1141 1159 1207 1214 1221 1251 1291 1295 1311 1318 1335 1338 1350 1365 1377 1410 1414 1428 1429 1431 1454 1471 2565 2840 2886 2889 2891 2897 2909 2936 2959 2969 2985 3000 3022 3029 3035 3068 3071 3076 3095", "poses_and_their_eV_above_it_on_the_structures_mesh": [["Ru to 4 Ru; C to 1 Ru (×7); C to 2 Ru (×2)", 0.0], ["Ru to 4 Ru; C to 1 Ru (×5); C to 2 Ru (×3)", 0.12], ["Ru to 4 Ru; C to 1 Ru (×7); C to 2 Ru (×2)", 0.16], ["Ru to 5 Ru; C to 3 Ru; H to 1 Ru; C to 1 Ru (×6); C to 2 Ru", 0.23], ["Ru to 4 Ru; C to 3 Ru; H to 1 Ru (×2); C to 1 Ru (×3); C to 2 Ru (×2)", 0.43]], "structure_Å": "Ru1 0.00 0.00 1.61; C2 1.50 -0.97 2.70; H3 0.85 -1.62 3.33; H4 1.75 -0.05 3.26; C5 2.75 -1.65 2.27; C6 4.01 -0.87 2.58; H7 4.05 0.12 2.04; H8 4.04 -0.56 3.64; H9 4.92 -1.45 2.37; C10 2.91 -3.07 2.15; H11 3.94 -3.42 2.32; C12 1.93 -4.16 2.27; C13 0.52 -4.02 2.24; H14 0.04 -3.04 2.29; H15 -0.08 -4.81 2.69; C16 2.55 -5.39 2.91; H17 3.51 -5.65 2.43; H18 1.91 -6.27 2.87; H19 2.76 -5.17 3.97; C20 -0.82 1.51 3.85; H21 0.13 2.05 3.72; H22 -1.46 2.14 4.49; H23 -0.62 0.59 4.41; C24 -1.53 1.22 2.52; H25 -2.37 0.52 2.67; C26 -2.06 2.45 1.84; C27 -1.31 3.74 1.82; H28 -0.39 3.86 2.40; C29 -2.29 4.84 1.79; H30 -2.07 5.75 2.36; C31 -3.66 4.26 1.87; H32 -4.38 4.71 2.56; C33 -3.49 2.80 1.82; H34 -4.22 2.12 2.26; Ru(s) 0.13 -1.87 -0.25; Ru(s) 1.84 0.20 -0.28; Ru(s) -0.08 1.93 0.05; Ru(s) -1.97 -0.34 0.05; Ru(s) 2.77 -2.25 0.13; Ru(s) 1.00 -4.39 0.14; Ru(s) -2.72 2.20 -0.25; Ru(s) -1.04 4.36 -0.24; Ru(s) -3.12 6.06 0.05; Ru(s) -4.84 3.92 0.06"}, "doubts": ["Some of these results are doubtful; see the notes after them."], "notes_on_the_results": {"doubts": ["It has a ring that lies on the slab, and holds its Ru by only one carbon, so it's well on the way to splitting.", "In DFT 1 of its 6 starts didn't stay whole, and the lowest of those became Ru(cyclo[C(CHCH3)CHCHCHCH])* + dmpd*, so this minimum may be a high and short-lived one, whose energy is no guide to how strongly the face binds it."]}, "run_times": ["a search for a fragment's poses with the learned potential PET-MAD (130 atoms): 1,447 s on 16 vCPUs (AMD EPYC).", "relaxations with a learned potential, and not DFT (130 atoms): 47 s on one shared H100.", "rev-vdW-DF2 relaxation of a slab, 7 runs (96 to 130 atoms): 107 to 1,495 s each on 16 vCPUs (AMD EPYC, Intel Xeon).", "rev-vdW-DF2 single point on a slab, with a search for lower electronic states, 3 runs (96 to 130 atoms): 45 to 570 s each on 16 vCPUs (AMD EPYC, Intel Xeon).", "r²SCAN+rVV10 single point on a slab, with a search for lower electronic states, 2 runs (96 to 130 atoms): 422 to 572 s each on 16 vCPUs (Intel Xeon).", "optB88-vdW single point on a slab, with a search for lower electronic states, 2 runs (96 to 130 atoms): 58 to 341 s each on 16 vCPUs (AMD EPYC, Intel Xeon).", "RPBE single point on a slab, with a search for lower electronic states, 2 runs (96 to 130 atoms): 39 to 59 s each on 16 vCPUs (AMD EPYC).", "rev-vdW-DF2 force constants of an adsorbate by finite differences in the DFT code, 6 runs (130 atoms): 1,115 to 4,903 s each on 16 vCPUs (AMD EPYC, Intel Xeon)."]}